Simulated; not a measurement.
{"formula": "SrAgSb2", "space_group": "P4/nmm", "property": "electric field gradients and quadrupole couplings", "method": {"name": "r²SCAN+rVV10", "program": "dft", "known_error": "In our tests on 74 crystals, 83 quadrupole couplings of various elements lay typically 10% from the measured ones, and within 25% four times in five, though small ones can be far off."}, "notes": ["The gradients are for atoms at rest. Vzz is the tensor's principal value of largest size. A coupling is the size of eQVzz/h, for the isotope's tabulated quadrupole moment Q (Stone, IAEA, INDC(NDS)-0833, 2021). A site's number counts its element's sites in the structure's order.", "Spin–orbit coupling is left out, which can move the gradients at and beside Sb. In our tests it moved some heavy elements' by next to nothing, and Bi's in Bi₂Se₃ by over half."], "caution": "Some of these results are doubtful; see the notes after them.", "values": {"sites": {"Sr": {"Vzz_1e21_V_per_m2": 1.16, "asymmetry": 0.0, "isotope": "87Sr", "quadrupole_coupling_size_MHz": 8.53, "highest_NQR_line_MHz": 1.42}, "Ag": {"Vzz_1e21_V_per_m2": 0.91, "asymmetry": 0.0}, "Sb1": {"Vzz_1e21_V_per_m2": -39.5, "asymmetry": 0.0, "Vzz_axis": "along c", "isotope": "121Sb", "quadrupole_coupling_size_MHz": 518, "highest_NQR_line_MHz": 156}, "Sb2": {"Vzz_1e21_V_per_m2": 6.73, "asymmetry": 0.0, "Vzz_axis": "along c", "isotope": "121Sb", "quadrupole_coupling_size_MHz": 88.3, "highest_NQR_line_MHz": 26.5}}}, "structure": {"origin_choice": 2, "cell": {"a": 4.451, "c": 11.157}, "sites": [["Sr", "2c", 0.25, 0.25, 0.2566], ["Ag", "2a", 0.75, 0.25, 0], ["Sb", "2b", 0.75, 0.25, 0.5], ["Sb", "2c", 0.25, 0.25, 0.8456]], "relaxed_in": "r²SCAN+rVV10", "starting_structure": "a calculated one from the Alexandria database"}, "ground_state": {"method": "r²SCAN+rVV10", "program": "dft", "energy_above_hull_meV_per_atom": 72, "magnetic_order": "none"}, "notes_on_the_results": {"notes": ["By Löwdin's projections, Sb1's p orbital along the axis of Vzz holds 1.39 electrons, and the two across it 0.98 each on average; Sb2's p orbital along the axis of Vzz holds 1.26 electrons, and the two across it 1.30 each on average. These counts move charge from anions to cations, so they compare only between sites with like neighbours, and to about 0.03 electron. In our tests such counts followed large changes of a gradient, but not always those of about 10%.", "At Sr and Ag, a coarser mesh of k-points may change the gradient by up to a quarter, or by 0.04 × 10²¹ V/m² where it is small."]}, "run_times": {"this_property": ["r²SCAN+rVV10 single point with electric field gradients, 2 runs (8 atoms): 5 s (784 k-points) and 24 s (1,690 k-points) on 16 vCPUs.", "r²SCAN+rVV10 single point (8 atoms, 384 k-points): 57 s on 4 vCPUs (Intel Xeon).", "Together these used 12 vCPU-minutes."]}}